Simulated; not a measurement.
{"material": "Hf0.5Zr0.5O2 with Cr on 18.8% of the cation sites and compensating vacancies on 4.69% of the O sites, stress-free", "wanted": "its permittivity, stiffness and piezoelectric constants", "series": ["Hf0.5Zr0.5O2 with 6 X on cation sites and 3 anion vacancies, in a cell of 32 formula units, stress-free: the element X changes", "Hf0.5Zr0.5O2 with 2n Cr on cation sites and n anion vacancies, in a cell of 32 formula units, stress-free: the number n changes", "Fluorite oxides with 6 Cr on cation sites and 3 anion vacancies, in a cell of 32 formula units, stress-free: the host changes"], "method": "Plane-wave PAW DFT in our DFT code, at 0 K, in a neutral periodic cell of 32 formula units, Hf13Zr13Cr6O61, with a smooth cutoff centred at 570 eV (510 in HSE06). Structures were searched with the learned potential PET-MAD, and relaxed on the forces of r²SCAN+rVV10. The cations are in one fixed quasi-random arrangement. Vacancies and guest anions are on the lowest sites that a search of each stress-free phase found. The search for the tetragonal phase leans against forms in which Hf and Zr lose their eighth bond, so such a form can lie lower. The cell's edges are relaxed and its angles held, but for the monoclinic one. The moments of Cr start high and parallel, and there is no Hubbard U. Values in r²SCAN, PBEsol, LDA and HSE06 are each relaxed again in that functional, on its own lattice. Gaps are between the last filled and the first empty level on four k-points that include Γ, after a search for lower electronic states. Optical permittivities and Born charges are by perturbation theory, on k-points that our DFT code refines. The ions' harmonic response, the stiffness and the Berry phases are by finite differences on the k-point (¼, ¼, ¼), and in HSE06 on those four points.", "definitions": "Permittivities are relative and at fixed strain, stiffnesses are at fixed field, and piezoelectric constants are the proper ones. All are those of one domain, with no part from moving walls, hopping defects or a change of phase. Axes 1, 2 and 3 are x, y and z, which lie along or near each cell's a, b and c. In the polar phase a is the long axis, and c points along the polarisation as counted from the fluorite structure. The tetragonal phase has a cell like the fluorite's, and its fourfold axis is that of its largest shift, which is usually a. d33f is along c, with the plane across it clamped. A mean is a third of the trace. The effective polar frequency is that at which one vibration with all the Born charges' strength would give the ions' part of the permittivity. The shifts are means along axis 3, for a field or a strain along it, and linearity is tested only there. Coordinations are Hoppe's effective ones.", "known_errors": ["Mean errors of r²SCAN+rVV10 against measurements at room temperature, with marks that were set beforehand: monoclinic and polar fluorites' static permittivity, 17% on 4 values (mark 25%); bulk yttria-stabilised zirconia's static permittivity, 21% on 4 values (mark 20%) and 44% on 1 change with doping, which misses; doped tetragonal and cubic films' static permittivity, 41% on 6 values (mark 25%), which misses; yttria-stabilised zirconia's optical permittivity, 9% on 1 value (mark 10%).", "For HfO2 and its alloys alone, the sizes were off by these amounts: static permittivity −31 to +145% (8 values).", "For ZrO2 and its alloys alone, the sizes were off by these amounts: static permittivity −11 to +27% (6 values); optical permittivity +9% (1 value).", "Laboratories differ by up to about half on these permittivities. Stiffnesses, piezoelectric constants, strained films and uncompensated vacancies weren't checked against measurements.", "Against denser k-meshes, in one or two doped cells, the semilocal permittivities, stiffnesses and e33 moved by 0.2% at most, and the shears' e by under 2%, but the one k-point splits tetragonal HfO2's two equal principal values by up to 6%.", "In 16 polar cells VASP, along our DFT code's patterns of shifts, differed on average by 2.9% in the ions' part of ε33, 3.7% in e33 and 0.6% in C33.", "In 3 doped hafnias, the standard deviation between two or three quasi-random arrangements was 0 to 2% in the monoclinic phase's mean static permittivity, 1 to 5% in the polar one's, 18 to 39% in the tetragonal one's and 7 to 43% in e33.", "In 5 doped zirconias, the standard deviation between two or three quasi-random arrangements was 0 to 1% in the monoclinic phase's mean static permittivity, 1 to 10% in the polar one's, 2 to 7% in the tetragonal one's and 3 to 32% in e33."], "doubts": ["Some of these results are doubtful; see the notes after them."], "phases": {"polar orthorhombic (Pca2₁)": {"mean_static_permittivity": {"r²SCAN+rVV10": 23.2, "r²SCAN": 23.4, "PBEsol": 24.2, "LDA": 23.3, "HSE06": 22.6}, "static_permittivity_11_22_33": {"r²SCAN+rVV10": [20.9, 23.2, 25.4], "r²SCAN": [20.5, 23.5, 26.3], "PBEsol": [21.2, 25.1, 26.4], "LDA": [20.5, 24.1, 25.3], "HSE06": [19.7, 22.3, 25.9]}, "mean_optical_permittivity": {"r²SCAN+rVV10": 5.0, "r²SCAN": 4.96, "PBEsol": 5.65, "LDA": 5.78, "HSE06": 4.54}, "e33_C_per_m2": {"r²SCAN": -1.88, "PBEsol": -1.68, "LDA": -1.63, "HSE06": -2.05}, "e31_C_per_m2": {"r²SCAN": -1.23, "PBEsol": -0.76, "LDA": -0.28, "HSE06": -1.53}, "e32_C_per_m2": {"r²SCAN": -0.99, "PBEsol": -0.89, "LDA": -0.79, "HSE06": -0.94}, "e15_C_per_m2": {"r²SCAN": -0.32, "PBEsol": -0.18, "LDA": -0.13, "HSE06": -0.22}, "e24_C_per_m2": {"r²SCAN": 0.42, "PBEsol": 0.48, "LDA": 0.58, "HSE06": 0.33}, "d33_pm_per_V": {"r²SCAN": -8.3, "PBEsol": -5.8, "LDA": -5.5, "HSE06": -7.8}, "d31_pm_per_V": {"r²SCAN": -3.4, "PBEsol": -1.2, "LDA": 1.1, "HSE06": -5.9}, "d32_pm_per_V": {"r²SCAN": -4.1, "PBEsol": -1.5, "LDA": -1.7, "HSE06": -0.9}, "d15_pm_per_V": {"r²SCAN": -16.4, "PBEsol": -4.0, "LDA": -2.8, "HSE06": -5.8}, "d24_pm_per_V": {"r²SCAN": 3.2, "PBEsol": 5.7, "LDA": 6.6, "HSE06": 3.1}, "d33f_pm_per_V": {"r²SCAN": -8.14, "PBEsol": -6.33, "LDA": -5.44, "HSE06": -8.24}, "C11_C22_C33_GPa": {"r²SCAN": [250, 339, 316], "PBEsol": [267, 334, 310], "LDA": [303, 350, 333], "HSE06": [230, 353, 312]}, "C23_C13_C12_GPa": {"r²SCAN": [98, 62, 104], "PBEsol": [102, 80, 110], "LDA": [111, 100, 122], "HSE06": [101, 45, 103]}, "C44_C55_C66_GPa": {"r²SCAN": [77, 38, 72], "PBEsol": [73, 49, 83], "LDA": [78, 56, 88], "HSE06": [79, 42, 80]}, "Hill_bulk_and_shear_moduli_GPa": {"r²SCAN": [140, 67], "PBEsol": [158, 77], "LDA": [177, 84], "HSE06": [142, 74]}, "gap_eV": {"r²SCAN+rVV10": 2.0, "r²SCAN": 1.99, "PBEsol": 0.88, "LDA": 0.68, "HSE06": 3.87}, "lattice_constants_A": {"r²SCAN+rVV10": [5.187, 5.02, 5.042], "r²SCAN": [5.21, 5.034, 5.061], "PBEsol": [5.176, 5.019, 5.039], "LDA": [5.12, 4.978, 4.994], "HSE06": [5.208, 5.028, 5.059]}, "no_value": {"r²SCAN+rVV10": "It's unstable against some strain, so nothing that rests on its stiffness is given."}, "what_explains_them_in_r²SCAN+rVV10": {"volume_per_cation_site_A3": 32.82, "density_g_per_cm3": 7.58, "by_element": {"Cr": {"coordination": 5.1, "bond_A": 1.982, "bader_charge_e": 1.87, "mean_born_charge_e": 3.35, "shift_against_O_pm_per_MV_per_cm": 0.56}, "Hf": {"coordination": 6.3, "bond_A": 2.114, "bader_charge_e": 2.71, "mean_born_charge_e": 5.16, "shift_against_O_pm_per_MV_per_cm": 0.81}, "Zr": {"coordination": 6.6, "bond_A": 2.134, "bader_charge_e": 2.68, "mean_born_charge_e": 5.31, "shift_against_O_pm_per_MV_per_cm": 1.07}, "O": {"coordination": 3.3, "bond_A": 2.099, "bader_charge_e": -1.33, "mean_born_charge_e": -2.56}}, "largest_shear_stress_that_the_held_shape_leaves_GPa": 1.8, "anions'_mean_polar_shift_A": 0.194, "moment_muB": 18.0, "vacancies'_and_guest_anions'_sites": [{"what": "anion vacancy", "bonded_sites": ["Cr", "Hf", "Zr", "Zr"], "nearest_dopant_A": 2.1, "nearest_vacancy_A": 6.2}, {"what": "anion vacancy", "bonded_sites": ["Cr", "Cr", "Hf"], "nearest_dopant_A": 2.0, "nearest_vacancy_A": 3.1}, {"what": "anion vacancy", "bonded_sites": ["Cr", "Cr", "Hf", "Zr"], "nearest_dopant_A": 2.1, "nearest_vacancy_A": 3.1}], "effective_polar_frequency_per_cm": 298, "ions'_part_of_the_permittivity_33": {"linear": 20.4, "between fields of ±1 MV/cm": 20.5}}}, "tetragonal (P4₂/nmc)": {"mean_static_permittivity": {"r²SCAN+rVV10": 26.3, "r²SCAN": 27.7, "PBEsol": 27.7, "HSE06": 27.1}, "static_permittivity's_principal_values": {"r²SCAN+rVV10": [20.7, 26.0, 32.3], "r²SCAN": [21.2, 27.1, 34.7], "PBEsol": [23.1, 27.1, 32.7], "HSE06": [20.5, 26.3, 34.5]}, "mean_optical_permittivity": {"r²SCAN+rVV10": 4.97, "r²SCAN": 4.94, "PBEsol": 5.63, "HSE06": 4.54}, "Hill_bulk_and_shear_moduli_GPa": {"r²SCAN+rVV10": [187, 68]}, "gap_eV": {"r²SCAN+rVV10": 1.46, "r²SCAN": 1.5, "PBEsol": 0.44, "LDA": 0.24, "HSE06": 3.35}, "lattice_constants_A": {"r²SCAN+rVV10": [5.167, 5.041, 5.046], "r²SCAN": [5.192, 5.052, 5.059], "PBEsol": [5.152, 5.035, 5.037], "LDA": [5.093, 4.995, 4.995], "HSE06": [5.187, 5.045, 5.053]}, "share_of_Hf_and_Zr_with_eight_bonds_of_those_that_vacancies_allow": {"r²SCAN+rVV10": 0.37, "r²SCAN": 0.31, "PBEsol": 0.31, "LDA": 0.37, "HSE06": 0.31}, "no_value": {"LDA": "Its gap is under 0.3 eV, so no response was calculated."}, "what_explains_them_in_r²SCAN+rVV10": {"volume_per_cation_site_A3": 32.85, "density_g_per_cm3": 7.573, "by_element": {"Cr": {"coordination": 5.4, "bond_A": 1.976, "bader_charge_e": 1.86, "mean_born_charge_e": 3.3, "shift_against_O_pm_per_MV_per_cm": 0.73}, "Hf": {"coordination": 6.5, "bond_A": 2.127, "bader_charge_e": 2.72, "mean_born_charge_e": 5.18, "shift_against_O_pm_per_MV_per_cm": 1.28}, "Zr": {"coordination": 6.3, "bond_A": 2.131, "bader_charge_e": 2.68, "mean_born_charge_e": 5.35, "shift_against_O_pm_per_MV_per_cm": 1.14}, "O": {"coordination": 3.3, "bond_A": 2.099, "bader_charge_e": -1.33, "mean_born_charge_e": -2.57}}, "largest_shear_stress_that_the_held_shape_leaves_GPa": 1.6, "anions'_mean_tetragonal_shift_along_a_b_c_A": [0.31, 0.0, 0.0], "moment_muB": 18.0, "vacancies'_and_guest_anions'_sites": [{"what": "anion vacancy", "bonded_sites": ["Cr", "Hf", "Zr", "Zr"], "nearest_dopant_A": 2.1, "nearest_vacancy_A": 5.7}, {"what": "anion vacancy", "bonded_sites": ["Cr", "Hf", "Zr", "Zr"], "nearest_dopant_A": 2.4, "nearest_vacancy_A": 5.7}, {"what": "anion vacancy", "bonded_sites": ["Cr", "Cr", "Hf", "Zr"], "nearest_dopant_A": 2.1, "nearest_vacancy_A": 5.7}], "effective_polar_frequency_per_cm": 275, "ions'_part_of_the_permittivity_33": {"linear": 25.7, "between fields of ±1 MV/cm": 26.5}}}, "monoclinic (P2₁/c)": {"mean_static_permittivity": {"r²SCAN+rVV10": 18.3, "r²SCAN": 18.3, "PBEsol": 19.6, "HSE06": 17.5}, "static_permittivity's_principal_values": {"r²SCAN+rVV10": [16.2, 18.9, 19.7], "r²SCAN": [16.3, 19.1, 19.6], "PBEsol": [16.8, 21.0, 21.1], "HSE06": [15.8, 18.2, 18.6]}, "mean_optical_permittivity": {"r²SCAN+rVV10": 4.86, "r²SCAN": 4.83, "PBEsol": 5.78, "HSE06": 4.42}, "Hill_bulk_and_shear_moduli_GPa": {"r²SCAN+rVV10": [184, 83]}, "gap_eV": {"r²SCAN+rVV10": 1.76, "r²SCAN": 1.78, "PBEsol": 0.31, "LDA": 0.18, "HSE06": 3.66}, "lattice_constants_A": {"r²SCAN+rVV10": [5.264, 5.09, 5.107], "r²SCAN": [5.28, 5.114, 5.115], "PBEsol": [5.256, 5.087, 5.103], "LDA": [5.205, 5.044, 5.062], "HSE06": [5.273, 5.115, 5.106]}, "no_value": {"LDA": "Its gap is under 0.3 eV, so no response was calculated."}, "what_explains_them_in_r²SCAN+rVV10": {"angles_deg": [90.0, 90.0, 98.7], "volume_per_cation_site_A3": 33.82, "density_g_per_cm3": 7.356, "by_element": {"Cr": {"coordination": 5.3, "bond_A": 1.995, "bader_charge_e": 1.86, "mean_born_charge_e": 3.32, "shift_against_O_pm_per_MV_per_cm": 0.51}, "Hf": {"coordination": 6.5, "bond_A": 2.116, "bader_charge_e": 2.71, "mean_born_charge_e": 5.17, "shift_against_O_pm_per_MV_per_cm": 0.56}, "Zr": {"coordination": 6.5, "bond_A": 2.129, "bader_charge_e": 2.68, "mean_born_charge_e": 5.23, "shift_against_O_pm_per_MV_per_cm": 0.57}, "O": {"coordination": 3.3, "bond_A": 2.099, "bader_charge_e": -1.33, "mean_born_charge_e": -2.54}}, "largest_shear_stress_that_the_held_shape_leaves_GPa": 0.4, "moment_muB": 18.0, "vacancies'_and_guest_anions'_sites": [{"what": "anion vacancy", "bonded_sites": ["Cr", "Cr", "Hf"], "nearest_dopant_A": 2.0, "nearest_vacancy_A": 2.8}, {"what": "anion vacancy", "bonded_sites": ["Cr", "Cr", "Hf"], "nearest_dopant_A": 2.1, "nearest_vacancy_A": 2.8}, {"what": "anion vacancy", "bonded_sites": ["Cr", "Hf", "Zr"], "nearest_dopant_A": 2.1, "nearest_vacancy_A": 6.1}], "effective_polar_frequency_per_cm": 343, "ions'_part_of_the_permittivity_33": {"linear": 14.2, "between fields of ±1 MV/cm": 14.2}}}}, "changes": {"from": "Hf0.5Zr0.5O2, stress-free", "the polar phase's mean static permittivity": {"r²SCAN+rVV10": 0.3, "r²SCAN": -0.2, "PBEsol": 0.0, "LDA": 0.6, "HSE06": -0.1, "methods_agree_on_the_sign": "too close to tell"}, "the polar phase's e33, in C/m²": {"r²SCAN": -0.51, "PBEsol": -0.24, "LDA": -0.02, "HSE06": -0.7, "methods_agree_on_the_sign": "yes"}, "the polar phase's d33 with its plane clamped, in pm/V": {"r²SCAN": -4.66, "PBEsol": -2.51, "LDA": -1.28, "HSE06": -4.92, "methods_agree_on_the_sign": "yes"}, "the tetragonal phase's mean static permittivity": {"r²SCAN+rVV10": -33.9, "r²SCAN": -49.6, "PBEsol": -35.7, "HSE06": -35.8, "methods_agree_on_the_sign": "yes"}, "the monoclinic phase's mean static permittivity": {"r²SCAN+rVV10": -0.2, "r²SCAN": -0.5, "PBEsol": 0.2, "HSE06": -0.6, "methods_agree_on_the_sign": "too close to tell"}}, "r²SCAN+rVV10_structure_of_the_polar_phase": {"cell_A": [[10.374, 0.0, 0.0], [0.0, 10.04, 0.0], [0.0, 0.0, 10.085]], "fractional_positions": {"Cr": "0.9873 0.0068 0.9838; 0.7603 0.5038 0.7312; 0.5423 0.7677 0.7070; 0.4866 0.5082 0.4923; 0.5276 0.2477 0.2498; 0.2130 0.5132 0.7308", "Hf": "0.9757 0.9955 0.4959; 0.0285 0.7518 0.2681; 0.9855 0.4812 0.5064; 0.0161 0.2595 0.7544; 0.7420 0.7554 0.4870; 0.7214 0.2732 0.5144; 0.5198 0.7535 0.2509; 0.4803 0.4737 0.0220; 0.5222 0.2674 0.7690; 0.2693 0.9889 0.2516; 0.2326 0.7613 0.0126; 0.2527 0.7542 0.5191; 0.2377 0.2555 0.9961", "Zr": "0.0169 0.7634 0.7674; 0.9814 0.4924 0.0004; 0.0104 0.2513 0.2418; 0.7663 0.9928 0.7550; 0.7463 0.0099 0.2432; 0.7245 0.7274 0.9692; 0.7621 0.4877 0.2635; 0.7422 0.2585 0.0075; 0.4913 0.9814 0.9983; 0.4890 0.0034 0.4995; 0.2688 0.9900 0.7630; 0.2663 0.4837 0.2629; 0.2310 0.2396 0.4867", "O": "0.8692 0.8609 0.8985; 0.8912 0.8519 0.6216; 0.8647 0.8562 0.3457; 0.9001 0.6041 0.8365; 0.8187 0.5916 0.5745; 0.9300 0.5941 0.3445; 0.8171 0.5977 0.0869; 0.8767 0.3415 0.8875; 0.8767 0.3620 0.6370; 0.8634 0.3511 0.3853; 0.8808 0.3630 0.1329; 0.9354 0.0855 0.8193; 0.8102 0.0947 0.5765; 0.9199 0.0929 0.3250; 0.8339 0.0837 0.0739; 0.6130 0.8876 0.8587; 0.6451 0.8940 0.6132; 0.6124 0.8998 0.3649; 0.6544 0.8716 0.1130; 0.6486 0.6416 0.8009; 0.5696 0.6718 0.5436; 0.6852 0.6623 0.3151; 0.5617 0.6466 0.0688; 0.6185 0.3904 0.8973; 0.6154 0.4079 0.6411; 0.6145 0.4070 0.3907; 0.6299 0.3799 0.1414; 0.6778 0.1558 0.8368; 0.5619 0.1688 0.5934; 0.6689 0.1634 0.3453; 0.5863 0.1303 0.1088; 0.3607 0.8571 0.8874; 0.3980 0.8661 0.6311; 0.3671 0.8565 0.3814; 0.3882 0.8557 0.1328; 0.3387 0.5910 0.6057; 0.4303 0.5917 0.3268; 0.3181 0.5885 0.0813; 0.3700 0.3854 0.8625; 0.3596 0.3753 0.4215; 0.3858 0.3418 0.1429; 0.4297 0.1050 0.8436; 0.3217 0.0984 0.5887; 0.4188 0.1094 0.3365; 0.3186 0.0883 0.0761; 0.1157 0.9027 0.8885; 0.1454 0.8769 0.6399; 0.1187 0.8893 0.3932; 0.1237 0.8936 0.1401; 0.1798 0.6626 0.8451; 0.0891 0.6237 0.6153; 0.1808 0.6501 0.3490; 0.0637 0.6597 0.0898; 0.1105 0.4081 0.8636; 0.1439 0.3745 0.6181; 0.1083 0.3865 0.3683; 0.1376 0.3911 0.1197; 0.1845 0.1658 0.8219; 0.0622 0.1495 0.5752; 0.1700 0.1484 0.3179; 0.0695 0.1622 0.0587"}}, "notes_on_the_results": {"doubts": ["In r²SCAN+rVV10 the polar cell would deform if it were wholly free, so its permittivity is only that of a held cell.", "The polar phase's softest strain has a modulus of 20 GPa in r²SCAN, 41 GPa in PBEsol, 49 GPa in LDA and 31 GPa in HSE06, so the constants d that involve it are uncertain.", "In every method the tetragonal cell has distorted with the cell's own period, and only 31 to 37% of the Hf and Zr that could have eight bonds keep them. That can halve its permittivity.", "In PBEsol the tetragonal phase's gap is under 0.6 eV, where a functional's error in the gap can weigh heavily on the responses.", "In PBEsol the monoclinic phase's gap is under 0.6 eV, where a functional's error in the gap can weigh heavily on the responses.", "The monoclinic phase's atoms moved further after its cell was relaxed, which leaves a stress of 0.4 GPa in r²SCAN+rVV10."]}, "run_times": ["one phase's search with PET-MAD, and its r²SCAN+rVV10 relaxations in our DFT code, 6 runs (93 atoms): 2,214 to 9,570 s each on 8 vCPUs (AMD EPYC).", "r²SCAN+rVV10 relaxations and responses to fields and strains, for 3 phases, in our DFT code (93 atoms): 577 s on one H200.", "the phases relaxed again in r²SCAN, in our DFT code, with steps from PET-MAD (93 atoms): 1,383 s on 8 vCPUs (AMD EPYC).", "r²SCAN relaxations and responses to fields and strains, for 3 phases, in our DFT code (93 atoms): 371 s on one H100.", "the phases relaxed again in PBEsol, in our DFT code, with steps from PET-MAD (93 atoms): 608 s on 8 vCPUs (AMD EPYC).", "PBEsol relaxations and responses to fields and strains, for 3 phases, in our DFT code (93 atoms): 192 s on one H200.", "the phases relaxed again in LDA, in our DFT code, with steps from PET-MAD (93 atoms): 869 s on 8 vCPUs (AMD EPYC).", "LDA relaxations and responses to fields and strains, for 3 phases, in our DFT code (93 atoms): 96 s on one H200.", "HSE06 relaxations and responses to fields and strains, for 3 phases, in our DFT code (93 atoms): 1,103 s on one H200."]}